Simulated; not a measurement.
{"property": "hyperfine couplings of a paramagnetic defect, as ESR and ENDOR would see them", "host": "α-quartz SiO₂", "formula": "SiO2", "defect": "C on a site of Si next to Sn on a site of Si", "symbol": "C_Si–Sn_Si", "charge": 1, "spin_S": "1/2", "method": "Every coupling is calculated by DFT, and not measured, in the plane-wave PAW program VASP 6.6.1 (a patched build), with the tensors as in Szász, Hornos, Marsman and Gali (Phys. Rev. B 88, 075202). Each is under its method's name: the screened hybrid HSE06; DD-PBE0, an unscreened hybrid with a share of 1/ε∞ = 0.417 of exact exchange (with ε∞ from r²SCAN in our DFT code); the meta-GGA r²SCAN; or the GGA PBEsol. With less exact exchange a trapped carrier tends to spread further. The cell has 144 sites, on r²SCAN's lattice from our DFT code, with the Γ point alone, a cutoff of 400 eV and the PAW files C, O, Si_GW and Sn_d_GW. The starting structure and the spin came from an earlier search over sites, shapes and spins, in r²SCAN and HSE06 in our DFT code. HSE06 relaxed it at that spin, aiming at forces under 0.05 eV/Å. Each method was then made self-consistent at that one structure and spin, from HSE06's orbitals. The contact term includes VASP's perturbative term for the core's polarisation at C and O, which VASP finds with a GGA's potential in every method. It leaves out the frozen core's polarisation at Si and Sn. The calculation is scalar-relativistic, with no spin–orbit coupling, and so has no g shift and no orbital term. It has no vibrations either. Nuclear spins, moments and abundances are from EasySpin's table, after Stone (IAEA INDC(NDS)-0658 and 0650).", "lab_check": "For nuclei other than transition-metal guests' own, the method passed its check against 73 measured couplings of 45 centres: HSE06's median error in a coupling's size was 7%, with 65 within 30%. DD-PBE0's was 7%, r²SCAN's 10% and PBEsol's 19%. HSE06's median error in 16 measured quadrupole couplings' sizes was 8%, and 58 of 71 centres had the point group of their source's model. Signs weren't checked, and many of the measured values were read from abstracts or from others' tables. Another 8 measured centres have no finished calculation.", "known_error": "In tests in HSE06 on a few centres, the largest coupling of the atom with the most spin changed by up to 7% in a cell twice as large (5 centres, in SiC, AlN, Si₃N₄ and HfO₂), by up to 3% with a higher cutoff and finer grids (9 centres), and by under 1% when relaxed further (10). In the first two of those tests, weaker couplings changed by up to 11% and 6%. All of those were at the Γ point. For five more centres in smaller cells of InGaZnO₄, In₂O₃ and ZnO, three of them at a mean-value point, the higher cutoff and finer grids changed none by over 4%. In narrower gaps the spin reaches further, and the errors are larger: for Se⁺ in Si, in PBEsol, 512 sites on a mesh changed the nearest Si's coupling by about 20%, and a weaker one by over a factor of two. Each PAW file was tested on a few small radicals or free ions, against all-electron X2C in PySCF in the same functional, with the coupling's operator by our own code. Each isotope below has VASP's error in a for the worst test with s-like spin, and for the worst with pure p or d spin, whose a comes from polarisation alone, where there was such a test. Those errors are percentages of the all-electron HSE06 value, and a positive one lies on the side away from zero. With p or d spin, much of r²SCAN's and PBEsol's difference from HSE06 in a is this error in the core's treatment, so b and the atoms' spins compare the functionals more fairly. The field gradients weren't tested in that way. Quadrupole couplings of B, Zn, Ga, Ge and In may be somewhat off. Searching 61 defects again, with three times the random moves, found a lower state at 7 of their 183 stable charges (4%).", "definitions": "Couplings are for H = S·A·I, with the state's whole spin S, and include the sign of the isotope's magnetic moment. The isotropic part a is the contact term. The axial part b is half of the dipolar principal value of largest size, so an axial tensor has a + 2b along its axis and a − b across it. At g = 2, 28.0 MHz splits a line by 1 mT. Vzz is the electric field gradient's principal value of largest size, and η is |Vxx − Vyy|/|Vzz|. In the methods other than HSE06, b and Vzz are from the principal values whose axes lie nearest to HSE06's. An atom's spin is the net spin, in electrons, of all the space that is nearer to it than to any other atom, so a vacancy's is shared among its neighbours. The parts by angular momentum are those within its PAW sphere, which misses much of a diffuse orbital and can take in some of a neighbour's. Places are in Å from the defect's middle. They and the axes are in the Cartesian frame of the primitive cell below. A small v is a vacancy.", "structure_in_HSE06": {"in_words": "One C lies 0.76 Å from a 4-fold site of Si, with 3 O at 1.26 to 1.29 Å. One Sn lies on a 4-fold site of Si, with 4 O at 1.88 to 1.99 Å. Those two atoms are 3.14 Å apart.", "atoms_as_element_x_y_z_spin": ["C 0.73 -0.74 1.18 0.00", "Sn -0.73 0.74 -1.18 0.00", "O 0.31 0.19 0.43 0.00", "O 2.00 -0.84 1.32 0.00", "O -0.05 -1.52 1.83 0.00", "O -1.84 -0.65 -1.80 0.00", "O -1.82 2.14 -0.54 0.00", "O 0.47 1.32 -2.52 0.00", "O 0.79 -2.29 -0.81 0.93"]}, "spin_on_all_atoms_by_element": {"HSE06": {"C": 0.0, "O": 1.0, "Si": 0.0, "Sn": 0.0}, "DD-PBE0": {"C": 0.0, "O": 1.0, "Si": 0.0, "Sn": 0.0}, "r²SCAN": {"C": 0.0, "O": 1.01, "Si": -0.01, "Sn": 0.0}, "PBEsol": {"C": 0.0, "O": 1.01, "Si": -0.01, "Sn": 0.0}}, "isotopes": {"¹¹⁹Sn": {"I": "1/2", "γ/2π_MHz/T": -15.966, "natural_abundance_percent": 8.59, "tests_on_radicals": {"with s-like spin": {"all_electron_a_in_HSE06_MHz": -4108, "VASP's_error_percent": {"HSE06": -2, "r²SCAN": -3, "PBEsol": 4}}, "with pure p spin": {"all_electron_a_in_HSE06_MHz": -1134, "VASP's_error_percent": {"HSE06": -9, "r²SCAN": -22, "PBEsol": 8}}, "VASP's_error_in_b_in_HSE06_percent": 0}}, "¹³C": {"I": "1/2", "γ/2π_MHz/T": 10.708, "natural_abundance_percent": 1.07, "tests_on_radicals": {"with s-like spin": {"all_electron_a_in_HSE06_MHz": 288, "VASP's_error_percent": {"HSE06": 1, "r²SCAN": 9, "PBEsol": 5}}, "with pure p spin": {"all_electron_a_in_HSE06_MHz": 83.2, "VASP's_error_percent": {"HSE06": 5, "r²SCAN": 40, "PBEsol": 19}}, "VASP's_error_in_b_in_HSE06_percent": 3}}, "¹⁷O": {"I": "5/2", "γ/2π_MHz/T": -5.774, "Q_barn": -0.0256, "natural_abundance_percent": 0.038, "tests_on_radicals": {"with s-like spin": {"all_electron_a_in_HSE06_MHz": -275, "VASP's_error_percent": {"HSE06": 3, "r²SCAN": 15, "PBEsol": 6}}, "with pure p spin": {"all_electron_a_in_HSE06_MHz": -58.8, "VASP's_error_percent": {"HSE06": 5, "r²SCAN": 69, "PBEsol": 19}}, "VASP's_error_in_b_in_HSE06_percent": 2}}, "²⁹Si": {"I": "1/2", "γ/2π_MHz/T": -8.465, "natural_abundance_percent": 4.6832, "tests_on_radicals": {"with s-like spin": {"all_electron_a_in_HSE06_MHz": -416, "VASP's_error_percent": {"HSE06": 1, "r²SCAN": -5, "PBEsol": 2}}, "with pure p spin": {"all_electron_a_in_HSE06_MHz": -145, "VASP's_error_percent": {"HSE06": 3, "r²SCAN": -15, "PBEsol": 8}}, "VASP's_error_in_b_in_HSE06_percent": -1}}}, "about_the_shells": "No symmetry was imposed on the runs. The approximate point group has those of the crystal's operations that keep the nearby atoms within 0.07 Å (0.2 Å in a flexible network, if its bonds match), and the main spins and their couplings within 15%, in HSE06 or on a mesh if one was run. Spins and tensors are averaged over it, since the supercell and its k-point often have less symmetry than the defect. Where they split like nuclei by more than that, the group found is too low. A shell is the nuclei of one element that lie about as far from the defect's middle and whose principal values match within about 5% of the largest, by symmetry or by chance. Its values are their mean, and its place, neighbours and axis are those of one of them. Only the defect's own atoms, those with the most spin and the most strongly coupled are given, and none that lies nearly as close to the defect's image in the next cell. The values are for one frozen structure, whose spin can be gathered on fewer atoms than ESR finds. A real centre that hops or tunnels between like distortions shows their average, and one on another of the host's sites may differ.", "approximate_point_group": "C1", "shells": [{"nucleus": "¹¹⁹Sn", "count": 1, "role": "the defect's own", "place_Å": "-0.73 0.74 -1.18", "from_the_nearest_atom_with_the_most_spin_Å": 3.41, "neighbours": "4 O at 1.88 to 1.99 Å", "spin_on_each_atom": {"HSE06": 0.0, "DD-PBE0": 0.0, "r²SCAN": 0.0, "PBEsol": 0.0}, "isotropic_a_MHz": {"HSE06": -1.5, "DD-PBE0": -1.54, "r²SCAN": -2.41, "PBEsol": -1.92}, "axial_b_MHz": {"HSE06": -0.66, "DD-PBE0": -0.69, "r²SCAN": -0.66, "PBEsol": -0.58}, "principal_values_in_HSE06_MHz": [-2.82, -0.86, -0.83], "axis_of_b_in_HSE06": "-0.42 0.90 -0.09"}, {"nucleus": "¹³C", "count": 1, "role": "the defect's own", "place_Å": "0.73 -0.74 1.18", "from_the_nearest_atom_with_the_most_spin_Å": 2.53, "neighbours": "3 O at 1.26 to 1.29 Å", "spin_on_each_atom": {"HSE06": -0.001, "DD-PBE0": -0.001, "r²SCAN": -0.001, "PBEsol": -0.001}, "isotropic_a_MHz": {"HSE06": 0.08, "DD-PBE0": 0.11, "r²SCAN": 0.06, "PBEsol": -0.08}, "core's_part_of_a_in_HSE06_MHz": 0.0, "axial_b_MHz": {"HSE06": 1.0, "DD-PBE0": 1.04, "r²SCAN": 0.99, "PBEsol": 0.87}, "principal_values_in_HSE06_MHz": [2.08, -1.02, -0.82], "axis_of_b_in_HSE06": "-0.02 0.62 0.78"}, {"nucleus": "¹⁷O", "count": 1, "role": "the one with the most spin in HSE06", "place_Å": "0.79 -2.29 -0.81", "neighbours": "1 Si at 1.67 Å", "spin_on_each_atom": {"HSE06": 0.93, "DD-PBE0": 0.953, "r²SCAN": 0.902, "PBEsol": 0.824}, "spin_in_its_sphere_in_HSE06": {"s": 0.012, "p": 0.72}, "isotropic_a_MHz": {"HSE06": -40.2, "DD-PBE0": -50.7, "r²SCAN": -94.7, "PBEsol": -22.2}, "core's_part_of_a_in_HSE06_MHz": 112, "axial_b_MHz": {"HSE06": -135, "DD-PBE0": -137, "r²SCAN": -132, "PBEsol": -119}, "principal_values_in_HSE06_MHz": [-310, 95.2, 94.0], "axis_of_b_in_HSE06": "0.60 0.61 -0.52", "quadrupole_coupling_eQVzz/h_MHz": {"HSE06": -15.8, "DD-PBE0": -16.2, "r²SCAN": -15.4, "PBEsol": -13.7}, "η_in_HSE06": 0.5}, {"nucleus": "²⁹Si", "count": 1, "place_Å": "1.81 -3.52 -1.31", "from_the_nearest_atom_with_the_most_spin_Å": 1.67, "neighbours": "4 O at 1.60 to 1.67 Å", "spin_on_each_atom": {"HSE06": -0.004, "DD-PBE0": -0.003, "r²SCAN": -0.008, "PBEsol": -0.007}, "spin_in_its_sphere_in_HSE06": {"s": -0.004, "p": -0.009, "d": 0.003}, "isotropic_a_MHz": {"HSE06": 38.9, "DD-PBE0": 40.5, "r²SCAN": 40.9, "PBEsol": 38.4}, "axial_b_MHz": {"HSE06": -0.95, "DD-PBE0": -0.8, "r²SCAN": -0.79, "PBEsol": -0.9}, "principal_values_in_HSE06_MHz": [40.1, 39.6, 37.0], "axis_of_b_in_HSE06": "-0.58 0.77 0.27"}, {"nucleus": "¹⁷O", "count": 1, "place_Å": "2.73 -2.81 -2.41", "from_the_nearest_atom_with_the_most_spin_Å": 2.56, "neighbours": "2 Si at 1.60 to 1.62 Å", "spin_on_each_atom": {"HSE06": 0.052, "DD-PBE0": 0.037, "r²SCAN": 0.069, "PBEsol": 0.1}, "spin_in_its_sphere_in_HSE06": {"s": 0.001, "p": 0.048}, "isotropic_a_MHz": {"HSE06": -2.25, "DD-PBE0": -4.13, "r²SCAN": -5.29, "PBEsol": 0.09}, "core's_part_of_a_in_HSE06_MHz": 8.13, "axial_b_MHz": {"HSE06": -10.0, "DD-PBE0": -7.7, "r²SCAN": -12.9, "PBEsol": -16.9}, "principal_values_in_HSE06_MHz": [-22.3, 7.81, 7.77], "axis_of_b_in_HSE06": "0.69 -0.52 -0.50", "quadrupole_coupling_eQVzz/h_MHz": {"HSE06": -5.25, "DD-PBE0": -5.47, "r²SCAN": -4.86, "PBEsol": -4.56}, "η_in_HSE06": 0.47}, {"nucleus": "²⁹Si", "count": 1, "place_Å": "3.24 -1.41 -3.06", "from_the_nearest_atom_with_the_most_spin_Å": 3.44, "neighbours": "4 O at 1.61 to 1.62 Å", "spin_on_each_atom": {"HSE06": 0.0, "DD-PBE0": 0.0, "r²SCAN": 0.0, "PBEsol": 0.0}, "isotropic_a_MHz": {"HSE06": 1.82, "DD-PBE0": 1.6, "r²SCAN": 2.56, "PBEsol": 3.03}, "axial_b_MHz": {"HSE06": -0.49, "DD-PBE0": -0.46, "r²SCAN": -0.55, "PBEsol": -0.65}, "principal_values_in_HSE06_MHz": [2.37, 2.27, 0.84], "axis_of_b_in_HSE06": "0.71 0.26 -0.65"}, {"nucleus": "²⁹Si", "count": 1, "place_Å": "0.76 -5.76 -3.10", "from_the_nearest_atom_with_the_most_spin_Å": 4.16, "neighbours": "4 O at 1.61 to 1.62 Å", "spin_on_each_atom": {"HSE06": 0.001, "DD-PBE0": 0.0, "r²SCAN": 0.001, "PBEsol": 0.001}, "isotropic_a_MHz": {"HSE06": -0.99, "DD-PBE0": -0.88, "r²SCAN": -0.99, "PBEsol": -0.53}, "axial_b_MHz": {"HSE06": -0.37, "DD-PBE0": -0.34, "r²SCAN": -0.39, "PBEsol": -0.39}, "principal_values_in_HSE06_MHz": [-1.73, -0.62, -0.61], "axis_of_b_in_HSE06": "0.17 0.77 0.61"}, {"nucleus": "²⁹Si", "count": 1, "place_Å": "3.24 -5.44 0.57", "from_the_nearest_atom_with_the_most_spin_Å": 4.22, "neighbours": "4 O at 1.61 to 1.62 Å", "spin_on_each_atom": {"HSE06": 0.0, "DD-PBE0": 0.0, "r²SCAN": 0.0, "PBEsol": 0.0}, "isotropic_a_MHz": {"HSE06": 1.16, "DD-PBE0": 1.08, "r²SCAN": 1.46, "PBEsol": 1.71}, "axial_b_MHz": {"HSE06": -0.16, "DD-PBE0": -0.16, "r²SCAN": -0.15, "PBEsol": -0.16}, "principal_values_in_HSE06_MHz": [1.32, 1.31, 0.84], "axis_of_b_in_HSE06": "-0.67 0.69 -0.29"}], "agreement_between_methods": {"about": "Each is against HSE06. The overlap is 1 − Σ|s − s′|/Σ(|s| + |s′|) over all atoms, and is 1 where their spins are the same. The counts and the mean are over the shells above that have a principal value of 5 MHz or more in HSE06, and the mean is of the changes' sizes, in the principal value whose axis lies nearest to that of HSE06's largest.", "DD-PBE0": {"overlap_of_the_atoms'_spins": 0.98, "shells_with_the_same_sign_of_a": "3 of 3", "same_strongest_shell": true, "mean_change_in_the_largest_principal_value_percent": 7}, "r²SCAN": {"overlap_of_the_atoms'_spins": 0.97, "shells_with_the_same_sign_of_a": "3 of 3", "same_strongest_shell": true, "mean_change_in_the_largest_principal_value_percent": 20}, "PBEsol": {"overlap_of_the_atoms'_spins": 0.89, "shells_with_the_same_sign_of_a": "2 of 3", "same_strongest_shell": true, "mean_change_in_the_largest_principal_value_percent": 23}}, "host_crystal": {"space_group": "P3_221", "primitive_cell_Å": ["4.9192 0.0000 0.0000", "-2.4596 4.2602 0.0000", "0.0000 0.0000 5.4160"], "supercell_matrix": [[-2, 1, 0], [-2, -3, 0], [2, 1, 2]], "nearest_image_Å": 13}, "run_times": ["a rough start in PBEsol or PBEsol+U, an HSE06 relaxation, and the couplings in HSE06 and then in the three other methods, in VASP (144 atoms): 7,610 s on 16 vCPUs (AMD EPYC)."]}